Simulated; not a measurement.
{"formula": "C12H23NO4", "space_group": "Cc", "property": "relaxed structure and formation energy", "method": {"name": "r²SCAN+rVV10", "program": "dft", "known_error": "On molecular and organic crystals with hydrogen in our tests, none with a Hubbard U, it put 14 formation energies 0.1 eV per atom below their measured enthalpies, and made volumes 5% too small, on average. Its competing phases and elements may have used any of our builds. Put on one zero, their energies agreed within 0.13 meV per atom in nine of ten, but about one magnetic run in fifty ended in another state."}, "notes": ["The hull is built from a list of measured and predicted phases of these elements, in the same method. Most of those were relaxed by a learned potential and then loosely by DFT, which in a few left the potential's cell as it was.", "The formation energy leaves out zero-point energy, which matters with so much hydrogen, and in our tests those of compounds rich in N–H bonds lay 0.06 to 0.19 eV per atom below their measured enthalpies.", "The cohesive energy is relative to free atoms, and not to free molecules.", "An organic compound can lie far above the hull and still keep, since its bonds change only over high barriers.", "The groups are judged by their atoms' distances, and leave out bonds to metals.", "A label such as C1 counts that element's sites, in the structure's order.", "The formation energy is relative to graphite, H₂ molecules, O₂ molecules and N₂ molecules.", "Our list of phases has no other structure of this formula, so none was compared.", "In a crystal of molecules, the gap in r²SCAN+rVV10 was typically 35 to 45% narrower than by G₀W₀ in our tests."], "structure": {"cell": {"a": 13.281, "b": 10.957, "c": 9.526, "beta": 113.91}, "sites": [["C", "4a", 0, 0.0067, 0], ["C", "4a", 0.0448, 0.4128, 0.3291], ["C", "4a", 0.0596, 0.2124, 0.9276], ["C", "4a", 0.0875, 0.106, 0.0394], ["C", "4a", 0.1219, 0.4085, 0.4977], ["C", "4a", 0.1557, 0.281, 0.5609], ["C", "4a", 0.2398, 0.2809, 0.7266], ["C", "4a", 0.2691, 0.1519, 0.7872], ["C", "4a", 0.3306, 0.3716, 0.3303], ["C", "4a", 0.3463, 0.1439, 0.9538], ["C", "4a", 0.3555, 0.2362, 0.3527], ["C", "4a", 0.3851, 0.4494, 0.475], ["H", "4a", 0.0311, 0.1842, 0.8077], ["H", "4a", 0.0264, 0.0608, 0.5923], ["H", "4a", 0.0826, 0.4562, 0.5633], ["H", "4a", 0.0818, 0.2321, 0.5523], ["H", "4a", 0.1053, 0.1426, 0.1541], ["H", "4a", 0.1326, 0.2694, 0.9537], ["H", "4a", 0.1643, 0.0655, 0.0442], ["H", "4a", 0.1939, 0.4638, 0.5106], ["H", "4a", 0.1876, 0.2312, 0.4881], ["H", "4a", 0.1953, 0.0993, 0.7727], ["H", "4a", 0.207, 0.3317, 0.7978], ["H", "4a", 0.2408, 0.3791, 0.286], ["H", "4a", 0.307, 0.1017, 0.7215], ["H", "4a", 0.3151, 0.3286, 0.7374], ["H", "4a", 0.3132, 0.1942, 0.4173], ["H", "4a", 0.3287, 0.1908, 0.2417], ["H", "4a", 0.3353, 0.4693, 0.9662], ["H", "4a", 0.3534, 0.4066, 0.2394], ["H", "4a", 0.3884, 0.3982, 0.5759], ["H", "4a", 0.4227, 0.0264, 0.1161], ["H", "4a", 0.486, 0.1207, 0.3943], ["H", "4a", 0.4948, 0.4574, 0.897], ["H", "4a", 0.4908, 0.191, 0.5558], ["O", "4a", 0.0032, 0.4825, 0.7783], ["O", "4a", 0.0271, 0.3191, 0.2484], ["O", "4a", 0.3665, 0.0295, 1.0025], ["O", "4a", 0.3854, 0.2324, 0.0357], ["N", "4a", 0.4746, 0.2042, 0.4397]], "relaxed_in": "r²SCAN+rVV10", "before_relaxation": {"source": "a measured one from the Crystallography Open Database", "space_group": "Cc", "cell": {"a": 13.826, "b": 11.061, "c": 9.68, "beta": 115.48}, "sites": [["C", "4a", 0, 0.0112, 0], ["C", "4a", 0.0495, 0.4143, 0.3263], ["C", "4a", 0.0542, 0.2124, 0.9189], ["C", "4a", 0.0848, 0.109, 0.0321], ["C", "4a", 0.1246, 0.4091, 0.4948], ["C", "4a", 0.1594, 0.2826, 0.5561], ["C", "4a", 0.2411, 0.2817, 0.7237], ["C", "4a", 0.2719, 0.153, 0.7835], ["C", "4a", 0.3327, 0.3681, 0.3352], ["C", "4a", 0.3475, 0.1458, 0.9501], ["C", "4a", 0.3579, 0.2341, 0.352], ["C", "4a", 0.3906, 0.4438, 0.4796], ["H", "4a", 0.0233, 0.1791, 0.8137], ["H", "4a", 0.0268, 0.0475, 0.5855], ["H", "4a", 0.0889, 0.4471, 0.5532], ["H", "4a", 0.0956, 0.2356, 0.5455], ["H", "4a", 0.103, 0.1429, 0.1351], ["H", "4a", 0.1195, 0.2582, 0.934], ["H", "4a", 0.1503, 0.0705, 0.0352], ["H", "4a", 0.1892, 0.4575, 0.513], ["H", "4a", 0.1909, 0.2423, 0.4938], ["H", "4a", 0.2059, 0.1077, 0.7661], ["H", "4a", 0.2105, 0.3239, 0.7862], ["H", "4a", 0.2546, 0.3784, 0.3002], ["H", "4a", 0.3054, 0.1129, 0.7235], ["H", "4a", 0.306, 0.3262, 0.7344], ["H", "4a", 0.3198, 0.1968, 0.4076], ["H", "4a", 0.3289, 0.1976, 0.2487], ["H", "4a", 0.3453, 0.4857, 0.9758], ["H", "4a", 0.351, 0.4006, 0.2541], ["H", "4a", 0.3996, 0.3945, 0.5698], ["H", "4a", 0.4139, 0.0321, 0.0908], ["H", "4a", 0.4843, 0.1277, 0.4007], ["H", "4a", 0.491, 0.4674, 0.906], ["H", "4a", 0.4916, 0.1954, 0.5368], ["O", "4a", 0.0022, 0.485, 0.7768], ["O", "4a", 0.0384, 0.325, 0.2439], ["O", "4a", 0.3688, 0.0326, 0.9987], ["O", "4a", 0.3848, 0.2324, 0.032], ["N", "4a", 0.4748, 0.2026, 0.4343]]}}, "values": {"formation_energy_eV_per_atom": -0.37, "energy_above_hull_meV_per_atom": 84, "cohesive_energy_eV_per_atom": 4.43, "band_gap_eV": 5.39, "gap_is_direct": true, "least_direct_gap_eV": 5.39, "density_g_per_cm3": 1.29, "volume_Å3_per_atom": 7.92, "magnetic_order": "none", "covalent_groups_of_non_metals_per_formula_unit": {"C6H14N": 1, "C6H9O4": 1}, "dimensions_of_bonding": 0, "is_polar": true, "nearest_neighbours_Å": {"H–O": 1.04, "H–N": 1.05, "C–H": 1.09, "C–O": 1.22}, "neighbours": {"C1, C4, C5, C6, C7, C8, C9 and C12": "2 H at 1.09 to 1.10 Å (105 to 107° apart) and 2 C at 1.50 to 1.53 Å (C–C–C 111 to 115°)", "C2 and C10": "2 O at 1.22 to 1.33 Å (124° apart) and 1 C at 1.50 to 1.52 Å", "C3 and C11": "2 H at 1.09 Å (108° apart), 1 N at 1.49 to 1.50 Å and 1 C at 1.52 Å (N–C–C 113 to 115°)", "H1, H2, H3, H4, H5, H6, H7, H8, H9, H10, H11, H12, H13, H14, H15, H16, H17, H18, H19 and H22": "1 C at 1.09 to 1.10 Å", "H20": "1 O at 1.04 Å, facing 1 O at 1.48 Å (O–H···O 178°)", "H21 and H23": "1 N at 1.05 Å, facing 1 O at 1.66 to 1.70 Å (N–H···O 162 to 174°)", "O1, O2 and O4": "1 C at 1.22 to 1.28 Å", "O3": "1 H at 1.04 Å and 1 C at 1.33 Å", "N": "2 H at 1.05 Å (108° apart) and 2 C at 1.49 and 1.50 Å (C–N–C 118°)"}, "lowest_mixture_of_other_formulas": [{"formula": "CH4", "space_group": "I-43m", "share_of_atoms": 0.375, "formation_energy_eV_per_atom": -0.258, "structure_is_from": "the Materials Project"}, {"formula": "H2O", "space_group": "R-3", "share_of_atoms": 0.225, "formation_energy_eV_per_atom": -1.067, "structure_is_from": "the Materials Project"}, {"formula": "C", "share_of_atoms": 0.225}, {"formula": "NH3·H2O", "space_group": "Pbca", "share_of_atoms": 0.175, "formation_energy_eV_per_atom": -0.675}], "energy_above_that_mixture_meV_per_atom": 84}, "measured": ["Measured at 120 K: a = 13.826 Å, b = 11.061 Å, c = 9.680 Å and β = 115.48° (Crystal Structure Report Archive 556, 2008; COD 1519960). The relaxed volume is 5.2% smaller. In the measured cell, the relaxed fractional coordinates put every atom but H within 0.16 Å of its measured place, and every H within 0.24 Å. A measured place of H is often rough, above all where it was found with X-rays, which hardly see H and put it too near the atom that it is bonded to."], "notes_on_the_results": {"notes": ["DFT reaches this structure both by itself and after a learned potential has taken the relaxation's first steps. No distortion of lower symmetry was looked for, except any that an order of spins or orbitals brings, so the crystal may be unstable against one.", "Its volume ends 5% smaller than in the measured structure from which it began. The calculation leaves out thermal and zero-point expansion.", "The strongest bonds, judged by their lengths, form separate C₆H₁₄N and C₆H₉O₄ groups, and the shortest contact between those is H–O at 1.48 Å. That joins two of one kind of part, and not parts of different kinds. Between atoms other than H it is O–O at 2.52 Å.", "No moments survive from a start with parallel spins.", "The band gap is direct, at the zone-boundary point k = (0.5, 0.5, 0). The conduction bands are as low at Γ, to within 0.01 eV. Here k is in the reciprocal axes of the conventional cell."]}, "run_times": {"relaxation_and_ground_state": ["The learned potential PET-MAD, first guess at the structure, which DFT may not use (80 atoms): 28 s on 4 vCPUs (Intel Xeon).", "r²SCAN+rVV10 single point, 2 runs (80 atoms, 18 k-points, spin-polarised): 27 to 29 s each on 16 vCPUs (Intel Xeon).", "r²SCAN+rVV10 relaxation, 4 runs (80 atoms): from 17 s (18 k-points, 2 steps) to 79 s (18 k-points, 12 steps) on 16 vCPUs (Intel Xeon), summing to 2.8 min.", "r²SCAN+rVV10 single point with band energies, 3 runs (80 atoms, 18 k-points): from 21 s (bands at 15 k-points) to 50 s (bands at 60 k-points) on 16 vCPUs (Intel Xeon), summing to 1.9 min.", "Together these used 93 vCPU-minutes."]}}